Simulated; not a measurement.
{"step": "CHOH* → CH* + OH*", "face": "RuAl(100)", "about": "Part of a network of reactions for the thermal atomic layer deposition of RuAl on itself. The slab was cut from the crystal at rev-vdW-DF2's lattice (a = 2.993 Å), and is 8.8 Å thick, with its lowest 57% of atoms held and Al outermost. In rev-vdW-DF2 it had the lowest surface energy of 8 endings of 5 low-index faces that aren't polar, each in its smallest cell, at chemical potentials midway between those of the film's equilibria with its two neighbouring solids. In rev-vdW-DF2's tests of this slab with Cl, CO and an adatom, a finer k-mesh than the energies' moved an energy of adsorption by up to 0.02 eV (0.9%), a wider cell (where the site was the same) by 0.02 eV (0.9%), and more held layers by 0.02 eV (1.2%), where the percentages are of those energies' mean size.", "method": "Plane-wave PAW DFT in our DFT code. rev-vdW-DF2 made the structures and vibrations, from starts that learned potentials proposed, and r²SCAN+rVV10, optB88-vdW and RPBE are single points on those structures. optB88-vdW is close kin to rev-vdW-DF2, so their agreement shows little, and RPBE has no dispersion, so it binds large fragments too weakly. A star marks what is adsorbed. Each fragment is alone in its cell on a clean face, where a film that grows is crowded and rough. Energies are electronic, with no zero-point energy unless they say so. The slab is Al48Ru36, with its lowest 48 atoms held, in a cell of 1.07 nm² by 25 Å, with a dipole correction. Its k-mesh is 2×2 shifted for structures and 3×3 for energies, which are extrapolated from a Gaussian smearing of 0.2 eV. Each energy had a search for lower electronic states. rev-vdW-DF2's also tested for a magnet, and the other methods have spin only where it found one. Wavenumbers are with the slab held still, so by the reduced mass the stretch of a bond to one of its atoms is too low, by up to about half where that atom is much the lighter. Reactants and products are each at their lowest found, and apart, from runs that aren't among those timed here. Atoms count as bonded within 1.22 times the sum of their covalent radii plus 0.1 Å, and hollows of different stacking aren't told apart.", "search": "The learned potential PET-MAD began 18 scans and 40 guesses with the bonds half made, and refined the lowest, which it also tried at 24 other places. Another learned potential climbed from 32 copies of the lowest tops. DFT tried 2 of the lowest paths, and a lower one may exist. Moves between sites and conformers are taken to be faster than the step. One calculator jumped between all these structures, which is the likely cause of any warning on its trajectory's energy.", "known_errors": ["Against 15 barriers of small molecules on Ru, Rh, Ir and NiAl, derived from measurements (three are those of functionals that match molecular beams, one of them RPBE), the mean absolute error was 0.41 eV (46% of the mean size) in rev-vdW-DF2, 0.50 (55%) in r²SCAN+rVV10, 0.35 (39%) in optB88-vdW and 0.16 (18%) in RPBE. On average rev-vdW-DF2 put the 7 from the gas 0.56 eV (77%) too low, the 5 splittings on the surface 0.29 eV (31%) too low and the 3 recombinations 0.28 eV (22%) too high. In rev-vdW-DF2, 29 differences between them of over 0.2 eV (0.87 on average) were 58% off, and 86% had the right sign. So rev-vdW-DF2 missed our pass mark (0.2 eV and 25%, with differences under 50% off and 85% right in sign). RPBE met it. Trends between faces are barely tested. No measured case had a halogen, a precursor or a large ligand, or was on Mo or a silicide.", "A random 162 steps were searched again on PET-MAD alone, about three times as hard and from another seed. In rev-vdW-DF2 its top was over 0.1 eV lower (about 14% of a typical barrier) in 24, and that much higher in 11. Only 10 of the lower ones were converged saddles that lead to the products, and those were at most 0.5 eV lower.", "As a test of the program alone, VASP made r²SCAN+rVV10 single points on the same structures for 1099 steps of smaller fragments without spin. Its barriers differed from our DFT code's by a mean 0.004 eV (0.6% of their mean size), and by at most 0.03."], "outcome": "The top is a saddle that was converged on DFT's forces, with a negative curvature along its mode. DFT relaxations from its two sides gave the structures before and after it. Those could stop at 0.05 eV/Å, so either may be a shelf and no true minimum.", "top_above_the_reactants_eV": {"rev-vdW-DF2": 0.04, "r²SCAN+rVV10": 0.07, "optB88-vdW": 0.02, "RPBE": 0.03, "range": "0.05 eV, of values near zero (0.05 eV without RPBE)"}, "reaction_energy_eV": {"rev-vdW-DF2": -1.39, "r²SCAN+rVV10": -1.32, "optB88-vdW": -1.45, "RPBE": -1.52, "range": "0.20 eV, 14% of their mean size (0.13 eV without RPBE)", "signs": "agree"}, "rates": {"about": "By transition-state theory, at kT/h over the highest in free energy of the top and the two sides, with no tunnelling, diffusion or count of equivalent paths. Where two fragments meet, a constant is per site, and is to be multiplied by both coverages. The adsorbate's atoms vibrate harmonically on a rigid slab, with imaginary modes and those under 50 cm⁻¹ raised to that, which understates the entropy of what is loosely bound.", "°C": [200, 300, 400], "forward": {"rev-vdW-DF2_zero_point_change_to_the_top_eV": -0.04, "rev-vdW-DF2_prefactor_over_the_top_at_300_°C_per_s": "7.2e+12", "log10_rate_constant_per_s": {"rev-vdW-DF2": [12.9, 12.9, 12.9], "r²SCAN+rVV10": [12.6, 12.7, 12.7], "optB88-vdW": [13.0, 13.1, 13.1], "RPBE": [12.9, 13.0, 13.0], "range": [0.4, 0.4, 0.4], "range_without_RPBE": [0.4, 0.4, 0.4]}}, "backward": {"rev-vdW-DF2_zero_point_change_to_the_top_eV": 0.05, "rev-vdW-DF2_prefactor_over_the_top_at_300_°C_per_s": "3.4e+12", "log10_rate_constant_per_s": {"rev-vdW-DF2": [-3.2, -0.4, 1.5], "r²SCAN+rVV10": [-2.7, 0.0, 1.8], "optB88-vdW": [-3.7, -0.8, 1.1], "RPBE": [-4.4, -1.5, 0.6], "range": [1.7, 1.5, 1.2], "range_without_RPBE": [1.0, 0.8, 0.7]}}}, "in_rev-vdW-DF2": {"apart": {"CHOH*": "C to 2 Al and 1 Ru; O to 1 Al", "CH*": "C to 4 Al and 1 Ru", "OH*": "O to 2 Al"}, "along_the_path": {"before": {"eV_against_the_top_on_the_structures_mesh": -0.05, "parting_C1–O3_Å": 1.58, "bonded": "C to 2 Al and 1 Ru; O to 1 Al"}, "top": {"eV_against_the_top_on_the_structures_mesh": 0.0, "parting_C1–O3_Å": 1.83, "bonded": "C to 3 Al and 1 Ru; O to 1 Al"}, "after": {"eV_against_the_top_on_the_structures_mesh": -1.17, "parting_C1–O3_Å": 3.19, "bonded": "C to 3 Al and 1 Ru; O to 1 Al"}}, "at_the_top": {"bonds_to_the_slab_Å": {"C1–Al(s)": [1.94, 2.46, 2.48], "C1–Ru(s)": [2.2], "O3–Al(s)": [1.86]}, "own_bonds_Å": {"C1–H2": 1.11, "O3–H4": 0.97}, "bader_charge_e": -1.57, "bader_charges_e": {"C1": -0.92, "H2": -0.01, "O3": -1.19, "H4": 0.55}, "work_function_eV": {"clean": 3.36, "with_it": 3.37}, "d_band_centre_of_the_bonded_atoms_when_clean_eV": -1.24, "largest_move_of_a_slab_atom_Å": 0.2, "wavenumbers_cm-1": "281i 125 232 367 453 551 631 749 797 1028 2851 3654", "structure_Å": "C1 0.00 0.00 1.03; H2 -0.55 -0.52 1.85; O3 1.63 -0.21 1.85; H4 1.69 0.59 2.40; Ru(s) 0.16 -0.50 -1.11; Al(s) -0.25 1.70 0.14; Al(s) 2.30 -0.10 0.12; Al(s) -2.00 -0.97 -0.01"}}, "run_times": ["a search for a fragment's poses with the learned potential PET-MAD (88 atoms): 118 s on 16 vCPUs (AMD EPYC).", "a search for a step's saddles with the learned potential PET-MAD (88 atoms): 568 s on 16 vCPUs (AMD EPYC).", "rev-vdW-DF2 search for a saddle and its ends in our DFT code, with the learned potential PET-MAD choosing the steps (88 atoms): 684 s on 16 vCPUs (AMD EPYC).", "rev-vdW-DF2 relaxation of a slab in our DFT code (84 atoms): 28 s on 16 vCPUs (AMD EPYC).", "rev-vdW-DF2 single point on a slab in our DFT code, with a search for lower electronic states, 3 runs (84 to 88 atoms): 19 to 254 s each on 16 vCPUs (AMD EPYC).", "r²SCAN+rVV10 single point on a slab in our DFT code, with a search for lower electronic states, 2 runs (84 to 88 atoms): 89 to 152 s each on 16 vCPUs (AMD EPYC).", "optB88-vdW single point on a slab in our DFT code, with a search for lower electronic states, 2 runs (84 to 88 atoms): 42 to 59 s each on 16 vCPUs (AMD EPYC).", "RPBE single point on a slab in our DFT code, with a search for lower electronic states, 2 runs (84 to 88 atoms): 21 to 85 s each on 16 vCPUs (AMD EPYC).", "searches for saddles and their ends with a learned potential, and not DFT (88 atoms): 16 s on one shared H100.", "rev-vdW-DF2 force constants of an adsorbate by finite differences in our DFT code (88 atoms): 371 s on 16 vCPUs (AMD EPYC)."]}